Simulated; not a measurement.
{"formula": "Pr2Tl", "space_group": "Pmmn", "property": "orbital make-up of the electronic states", "method": {"name": "r²SCAN, with Löwdin's projections of the states", "program": "our DFT code", "known_error": "In our tests on 61 crystals, our DFT code and VASP agreed within 0.05 eV on a centre and 1 point on a share nine times in ten, but another choice of orbitals often changes a share by 10 to 60% of itself, and typically moves a centre by 0.1 eV, or by 0.3 for an early metal's d and 0.7 for a metal's p."}, "notes": ["Our DFT code projects the states on free atoms' orbitals, made orthogonal by Löwdin's method, and our own script averages over energy, so counts and shares are approximate.", "A shell's centre is the mean energy of the middle 80% of its filled states, over all its element's atoms, and its marks are the means around their 10% and 90% points. Its count includes its share of the bonds, so a formally empty shell has one too.", "Energies are from the Fermi level, and states are counted down to −17 eV. A shell may have gaps between its marks, so its centre is a mean and needn't be a level. Weight in a distant band can pull a mark far out, and the centre too.", "Densities of states are of both spins, and are converged to about 5%, except beside narrow peaks and in dips. Those at the Fermi level are averaged over about 0.1 eV, so beside a steep edge they take in its tail.", "The rest of the states lies in shells that aren't named, such as most elements' outer s, or in no orbital, as between the atoms. Most metals' empty p shells aren't projected on, so their neighbours' counts and shares take in part of that weight.", "The d shell of Pr is wide enough to take in part of the neighbours' states, so its weight in the filled states and at the Fermi level can be too high.", "These states are calculated without spin–orbit coupling, which would split Tl 6p.", "The remaining notes are on the crystal's structure and ground state.", "Pr is calculated as trivalent, with its 4f electrons held in the core, so their moment and levels are left out. Its PAW file is pslibrary's, regenerated with an added f projector that was set by agreement with VASP.", "The ground state's values with spin–orbit coupling are our DFT code's without it, plus the changes that VASP finds in r²SCAN, since our DFT code can't add it with our PAW files that hold 4f electrons in the core.", "r²SCAN can give a metal moments that are too large, or that the real one lacks, and can choose the wrong order."], "values": {"filled_shells": {"Pr 5d": {"electrons_per_atom": 2.2, "centre_eV": -1.17, "lower_mark_eV": -4.4, "upper_mark_eV": -0.3}, "Tl 6s": {"electrons_per_atom": 1.3, "centre_eV": -6.54, "lower_mark_eV": -6.9, "upper_mark_eV": -5.8}, "Tl 6p": {"electrons_per_atom": 2.3, "centre_eV": -1.29, "lower_mark_eV": -2.4, "upper_mark_eV": -0.4}}, "states_at_the_fermi_level_per_eV_per_atom": 0.59, "mean_states_per_eV_per_atom_in_ranges_from_the_fermi_level": {"−1.5 to 0 eV": 1.05, "−0.3 to 0 eV": 0.73, "0 to 0.3 eV": 0.62, "0 to 1.5 eV": 0.89}, "shares_at_the_fermi_level_percent": {"Pr 5d": 73, "Tl 6p": 21, "Tl 6s": 1, "the rest": 5}, "states_at_the_fermi_level_per_eV_per_atom_of_its_element": {"Pr 5d": 0.64, "Tl 6s": 0.012, "Tl 6p": 0.37}}, "structure": {"origin_choice": 2, "cell": {"a": 5.666, "b": 6.994, "c": 9.656}, "sites": [["Pr", "2a", 0.25, 0.25, 0.0733], ["Pr", "2b", 0.25, 0.75, 0.4009], ["Pr", "4e", 0.25, 0.5176, 0.736], ["Tl", "2a", 0.25, 0.25, 0.4157], ["Tl", "2b", 0.25, 0.75, 0.0739]], "relaxed_in": "r²SCAN", "starting_structure": "a calculated one from the Materials Project"}, "ground_state": {"method": "r²SCAN", "program": "our DFT code", "energy_above_hull_meV_per_atom": 0, "magnetic_order_without_4f_moments": "ferromagnetic"}, "notes_on_the_results": {"notes": ["Within 1.5 eV of the Fermi level the density of states, per eV and atom and averaged over about 0.1 eV, is highest (1.41) at −0.90 eV. It stays above half of that from −1.48 to −0.12 eV. Within 1.5 eV of the Fermi level it is lowest (0.56) at +0.05 eV.", "The remaining notes are on the crystal's structure and ground state.", "The crystal's relaxation began in space group P6_3/mmc with 6 atoms in the primitive cell, and didn't keep that symmetry."]}, "run_times": {"this_property": ["Our DFT code, r²SCAN single point with density of states (24 atoms, 105 k-points, 480-point k-mesh for the density of states, spin-polarised): 7.1 min on 16 vCPUs (AMD EPYC)."]}}